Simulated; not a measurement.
{"formula": "FeCoRhPt", "space_group": "I-4m2", "property": "electric field gradients and quadrupole couplings", "method": {"name": "r²SCAN", "program": "dft", "known_error": "These runs use the DFT code's usual PAW data, as the ground state did."}, "notes": ["The gradients are for atoms at rest. Vzz is the tensor's principal value of largest size. A coupling is the size of eQVzz/h, for the isotope's tabulated quadrupole moment Q (Stone, IAEA, INDC(NDS)-0833, 2021).", "Spin–orbit coupling is left out, which can move the gradients at and beside Pt. In our tests it moved some heavy elements' by next to nothing, and Bi's in Bi₂Se₃ by over half.", "We haven't compared a gradient at Pt with measurement, so the known error doesn't cover it.", "The gradients are those of the magnetic state, whose order, uneven filling of the orbitals or slight distortion can give a site a gradient or an asymmetry that the structure's symmetry forbids. Where it makes a site's atoms differ, the largest is given. An NQR line leaves out the hyperfine field of that order, which would split it.", "The remaining notes are on the crystal's structure and ground state.", "r²SCAN puts the magnetic metals Cr, Fe and Co too low in energy beside many of their compounds, so one that has been made can seem unstable, most of all where that element is among its competing phases.", "The magnetic orders were compared without spin–orbit coupling, which is strong on Rh, and can change which is lowest.", "r²SCAN can give a metal moments that are too large, or that the real one lacks, and can choose the wrong order."], "caution": "Some of these results are doubtful; see the notes after them.", "values": {"sites": {"Fe": {"Vzz_1e21_V_per_m2": -1.44, "asymmetry": 0.0}, "Co": {"Vzz_1e21_V_per_m2": 4.98, "asymmetry": 0.0, "isotope": "59Co", "quadrupole_coupling_size_MHz": 50.6, "highest_NQR_line_MHz": 10.8}, "Rh": {"Vzz_1e21_V_per_m2": 2.67, "asymmetry": 0.0}, "Pt": {"Vzz_1e21_V_per_m2": 9.22, "asymmetry": 0.0, "Vzz_axis": "along c"}}}, "structure": {"cell": {"a": 3.866, "c": 7.145}, "sites": [["Fe", "2a", 0, 0, 0], ["Co", "2b", 0, 0, 0.5], ["Rh", "2c", 0, 0.5, 0.25], ["Pt", "2d", 0, 0.5, 0.75]], "relaxed_in": "r²SCAN", "starting_structure": "a calculated one from the Alexandria database"}, "ground_state": {"method": "r²SCAN", "program": "dft", "energy_above_hull_meV_per_atom": 32, "magnetic_order": "ferromagnetic"}, "notes_on_the_results": {"notes": ["By Löwdin's projections in the DFT code, Pt's d orbitals hold 9.04 electrons, and dxy + dx²−y² − (dxz + dyz)/2 − dz² is −0.04, with z along the axis of Vzz. These counts move charge from anions to cations, so they compare only between sites with like neighbours, and to about 0.03 electron. A positive imbalance makes Vzz more positive, but uneven p orbitals, which aren't counted, often outweigh it.", "The gradient at Pt is what is left of large parts that cancel.", "At Fe, Co and Rh, a coarser mesh of k-points may change the gradient by up to a quarter, or by 0.04 × 10²¹ V/m² where it is small."]}, "run_times": {"this_property": ["r²SCAN single point with electric field gradients (4 atoms, 21,296 k-points, spin-polarised): 1.7 min on 16 vCPUs (Intel Xeon).", "r²SCAN single point with electric field gradients on a coarser k-mesh as a check (4 atoms, 7,776 k-points, spin-polarised): 2.5 min on 4 vCPUs (Intel Xeon).", "r²SCAN single point (4 atoms, 3,888 k-points, spin-polarised): 2.9 min on 4 vCPUs (AMD EPYC).", "Together these used 48 vCPU-minutes."]}}